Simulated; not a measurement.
{"formula": "Ag2Ta2(P2O7)3", "space_group": "P6_3/m", "property": "spin–orbit splittings at the band edges", "method": {"name": "r²SCAN with spin–orbit coupling", "program": "dft", "known_error": "In our tests on 11 semiconductors with no atom heavier than tellurium, r²SCAN's split-off energies were typically 5% under the measured ones (in Carrier and Wei, arXiv:cond-mat/0403409), while its gaps are usually too narrow, and its spin splittings have had only one test against measurement (Sakano et al., arXiv:1205.3005)."}, "notes": ["The bands, and so the gap, were made self-consistent with spin–orbit coupling, with no atom moved.", "The crystal has an inversion, which with time reversal keeps every level twofold, so no band's spins are split.", "The remaining notes are on the crystal's structure and ground state.", "r²SCAN puts Cu's and Ag's filled d levels too high, so such a compound's gap is typically 0.8 to 1.5 eV too narrow, and can close.", "With spin–orbit coupling a gap in r²SCAN is usually too narrow, so it needn't be nearer the real one than the gap without."], "caution": "The crystal's structure or ground state is in some doubt; see the notes after the results.", "values": {"r²SCAN_gap_without_the_coupling_eV": 2.14, "r²SCAN_gap_with_the_coupling_eV": 1.95, "valence_top_at": "Γ", "conduction_bottom_at": "Γ", "valence_spin_splitting_meV": 0, "valence_spin_splitting_coefficient_α_eV_Å": 0, "conduction_spin_splitting_meV": 0, "conduction_spin_splitting_coefficient_α_eV_Å": 0}, "structure": {"cell": {"a": 9.068, "c": 12.821}, "sites": [["Ag", "2a", 0, 0, 0.25], ["Ag", "2b", 0, 0, 0], ["Ta", "4f", "1/3", "2/3", 0.02], ["P", "12i", 0.0192, 0.365, 0.635], ["O", "6h", 0.4426, 0.398, 0.25], ["O", "12i", 0.059, 0.2266, 0.6276], ["O", "12i", 0.1376, 0.523, 0.5698], ["O", "12i", 0.1672, 0.688, 0.1075]], "relaxed_in": "r²SCAN", "starting_structure": "a guess, made by putting other elements into another crystal's structure, and relaxing or resizing it with learned potentials"}, "ground_state": {"method": "r²SCAN", "program": "dft", "energy_above_hull_meV_per_atom": 0, "magnetic_order": "none"}, "notes_on_the_results": {"notes": ["Without the coupling, neither edge is a threefold level that lies clear of the other bands, so no split-off energy is given.", "The remaining notes are on the crystal's structure and ground state.", "The ground state's band edges weren't searched for again with spin–orbit coupling, so its gap with that may be too wide."]}, "run_times": {"this_property": ["r²SCAN+SOC single point with band energies (62 atoms, 18 k-points, with a search for the band edges over many further k-points): 49 s on 16 vCPUs (AMD EPYC)."]}}